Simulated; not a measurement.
{"formula": "Al5P3Se3", "space_group": "Pmm2", "property": "Seebeck coefficient against doping and temperature", "of": {"carriers": "holes"}, "method": {"name": "Boltzmann equation at a constant relaxation time, on HSE06's bands with spin–orbit coupling, as our own script fitted them to its levels and r²SCAN's", "program": "The DFT code and BoltzTraP2 26.3.1", "known_error": "In our only tests with gaps over 1 eV in r²SCAN, on three oxides and TiCoSb, whose gaps reach 2.2 eV, it fell short of all 14 measured coefficients, typically by a third. Our checks add no k-points between the lines that a note describes, so a value can occasionally be off by several times what they show, above all where many bands cross near an edge, as in a supercell."}, "notes": ["Each mass is that of one parabolic band with as many holes and the same conductivity or Seebeck coefficient.", "While one sign of carrier conducts, the coefficient depends on how the relaxation time changes with energy, and not on its length. The second set of values has scattering in proportion to the density of states, which in doped crystals missed measurements by more, nearly always falling short, and sometimes had the wrong sign.", "The highest power factor is sought among the dopings of 10¹⁷ to 10²¹ per cm³ that give the coefficient the carriers' own sign, and leave the Fermi level within 0.5 eV of the gap.", "Doping only moves the Fermi level in the static crystal's bands, which is crude at 10²¹ per cm³. Phonon drag and polarons are left out, and whether the crystal can be so doped or so heated isn't calculated.", "The remaining notes are on the crystal's structure and ground state.", "The gap in r²SCAN is typically 20 to 30% too narrow, by our tests."], "caution": "Some of these results are doubtful; see the notes after them.", "structure": {"cell": {"a": 3.866, "b": 11.598, "c": 5.53}, "sites": [["Al", "1a", 0, 0, 0], ["Al", "2g", 0, 0.3379, 0.0051], ["Al", "2h", 0.5, 0.1642, 0.4965], ["P", "1c", 0.5, 0, 0.7499], ["P", "2g", 0, 0.1679, 0.2482], ["Se", "1b", 0, 0.5, 0.2512], ["Se", "2h", 0.5, 0.3387, 0.7344]], "relaxed_in": "r²SCAN", "starting_structure": "a calculated one, made by putting other elements into a structure from the Materials Project or the Crystallography Open Database and relaxing it with the learned potential PET-OMat"}, "values": {"net_doping_per_cm3": [1e+18, 1e+19, 1e+20, 1e+21], "seebeck_coefficient_microvolt_per_K": {"300 K": [551, 353, 159, 30], "600 K": [619, 421, 225, 54], "900 K": [657, 458, 261, 72]}, "seebeck_coefficient_with_scattering_by_density_of_states_microvolt_per_K": {"300 K": [536, 338, 142, 46], "600 K": [599, 401, 205, 69], "900 K": [644, 446, 250, 88]}, "seebeck_coefficient_by_axis_microvolt_per_K": {"a": {"300 K": [553, 354, 161, 33], "600 K": [623, 425, 229, 57], "900 K": [661, 463, 265, 75]}, "b": {"300 K": [null, null, null, null], "600 K": [null, null, null, null], "900 K": [null, null, null, null]}, "c": {"300 K": [538, 339, 142, -43], "600 K": [583, 385, 184, -40], "900 K": [604, 406, 204, -26]}}, "conductivity_over_relaxation_time_1e18_per_ohm_m_s": {"300 K": [0.032, 0.32, 3.1, 23], "600 K": [0.029, 0.29, 2.8, 22], "900 K": [0.027, 0.26, 2.6, 21]}, "conductivity_over_relaxation_time_by_axis_1e18_per_ohm_m_s": {"a": {"300 K": [0.085, 0.84, 8.3, 67], "600 K": [0.079, 0.79, 7.7, 65], "900 K": [0.074, 0.73, 7.2, 62]}, "b": {"300 K": [null, null, null, null], "600 K": [null, null, null, null], "900 K": [null, null, null, null]}, "c": {"300 K": [0.011, 0.1, 0.97, 2.4], "600 K": [0.008, 0.079, 0.73, 2.2], "900 K": [0.0059, 0.059, 0.54, 1.9]}}, "undoped_seebeck_coefficient_microvolt_per_K": {"900 K": -421}, "undoped_seebeck_coefficient_with_scattering_by_density_of_states_microvolt_per_K": {"900 K": -768}, "undoped_seebeck_coefficient_by_axis_microvolt_per_K": {"a": {"900 K": 39}, "b": {"900 K": -1065}, "c": {"900 K": -908}}, "undoped_conductivity_over_relaxation_time_1e18_per_ohm_m_s": {"900 K": 0.00024}, "undoped_conductivity_over_relaxation_time_by_axis_1e18_per_ohm_m_s": {"a": {"900 K": 0.0004}, "b": {"900 K": 0.00014}, "c": {"900 K": 0.0002}}, "undoped_carriers_of_each_sign_per_cm3": {"900 K": 2700000000000000.0}, "fermi_level_below_the_valence_band_top_eV": {"300 K": [-0.11, -0.05, 0.03, 0.23], "600 K": [-0.26, -0.14, -0.01, 0.23], "900 K": [-0.44, -0.26, -0.07, 0.23]}, "conductivity_mass_in_electron_masses": {"300 K": [0.89, 0.89, 0.92, 1.2], "600 K": [0.97, 0.98, 1.0, 1.3], "900 K": [1.1, 1.1, 1.1, 1.3]}, "seebeck_mass_in_electron_masses": {"300 K": [1.6, 1.5, 1.4, 1.0], "600 K": [1.3, 1.3, 1.3, 0.91], "900 K": [1.2, 1.2, 1.1, 0.83]}, "highest_power_factor_over_relaxation_time_1e10_W_per_m_K2_s": {"300 K": 7.8, "600 K": 16, "900 K": 21}, "doping_at_that_power_factor_per_cm3": {"300 K": 9e+19, "600 K": 2e+20, "900 K": 3e+20}, "seebeck_coefficient_at_that_power_factor_microvolt_per_K": {"300 K": 165, "600 K": 168, "900 K": 177}, "gap_of_these_bands_eV": 1.66}, "ground_state": {"method": "r²SCAN", "program": "dft", "energy_above_hull_meV_per_atom": 5, "magnetic_order": "none"}, "notes_on_the_results": {"notes": ["The bands are r²SCAN's, corrected by a fit to HSE06's own levels at 42 k-points. Near the edges the fit misses a point that is left out of it by about 1 meV, on average.", "The bands have a gap of 1.66 eV, against a gap of 1.24 eV in r²SCAN with spin–orbit coupling.", "Within 0.3 eV of their top, the valence bands have maxima at Γ (one valley).", "The sums count the calculated bands' states within 1.2 eV of the band edges, with BoltzTraP2's limit on the Fermi function's argument (fd._FD_XMAX) set to 60. For the second set, our script finds the mean squared velocity at each energy in bins of 0.005 meV, on up to eight randomly shifted k-meshes.", "BoltzTraP2 interpolated the bands from 806 k-points that symmetry leaves distinct, and misses further points near the edges by about 1 meV. The crystal's lattice planes lie up to 11.6 Å apart, so each k-point near a band edge was put on a line of 16 across the zone, at right angles to those planes. As a check, the sums were repeated with lines of half as many, and with a Fourier series that is smoother from one line to the next, each time with other random shifts. That changes the given tables of Seebeck coefficients and conductivities by 3% or less, with a coefficient's size taken as at least 86 μV/K and at most 500. The values along an axis are null wherever it conducts under 2% as well as the best, since the fit's errors of a few meV can exceed the bands' own dispersion along it.", "The undoped values hang on the gap, and the coefficient above all on the assumption that electrons and holes have the same relaxation time. At 900 K they hold only for a perfect crystal, since a real one's defects can outnumber so few carriers. At 300 and 600 K so few carriers cross the gap that they aren't given.", "The values without an axis are for grains of all orientations side by side. It can conduct under 5% as well along b and along c as it does at best, so the coefficient there is of little use."]}, "run_times": {"this_property": ["r²SCAN+SOC single point with band energies, 4 runs (11 atoms, 32 k-points): from 9 s (bands at 12 k-points) to 48 s (bands at 42 k-points) on 16 vCPUs, summing to 2.2 min.", "Gaussian-process model of a hybrid's correction to the bands, 3 runs: 1 s each on 4 vCPUs (AMD EPYC), summing to 3 s.", "HSE06+SOC single point with band energies, 2 runs (11 atoms, 30 k-points, light settings): 96 s (bands at 12 k-points) and 4.1 min (bands at 18 k-points) on 16 vCPUs.", "r²SCAN+SOC single point with band energies, 4 runs (11 atoms, 32 k-points): from 1.7 min to 3.1 min (both of those: bands at 135 k-points) on 16 vCPUs (Intel Xeon), summing to 8.6 min.", "BoltzTraP2, band interpolation and Boltzmann transport, 3 runs (11 atoms, 16 bands): from 17 s (432 irreducible k-points) to 24 s (806 irreducible k-points) on 4 vCPUs (AMD EPYC), summing to 62 s.", "BoltzTraP2, band interpolation and search for valleys (11 atoms, 16 bands, 270 irreducible k-points): 3 s on 4 vCPUs (AMD EPYC).", "Together these used 4.5 vCPU-hours."]}}